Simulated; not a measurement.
{"material": "amorphous SiO₂/largely crystalline HfO₂ with an oxide layer of 75% Sm and 25% Ta", "family": "dipole layers between amorphous silica and largely crystalline hafnia", "design": {"dopant": "Sm", "codopant": "Ta", "share": 25}, "added_cations_1e14_per_cm2": {"Sm": 5.44, "Ta": 1.81}, "method": "Learned potentials made this structure. NEP89 quenched the two films, and PET-MAD relaxed them, and then, with every mass set to 25 u, melted the middle of the stack at 5000 K, held it at 3200 K for 4.5 ps, cooled it to 1400 K in 9 ps and then to 100 K, and relaxed it. r²SCAN in our DFT code at 500 eV (PAW, Γ point, dipole correction) then relaxed it for up to 12 steps, towards 0.12 eV/Å. Atoms tagged 0 stayed where the potentials put them, and those tagged 2 moved as one body. The undoped stacks' and crystalline oxides' values were calculated beforehand in our DFT code, with the same PAW files. A threshold shift is the vacuum step of a blank, which is the same stack with a layer of HfO₂, less this stack's. The learned potential is poor for open 4f shells, so it melted Y in place of Sm, and only the DFT relaxation tells the two apart. There Sm is trivalent, with its 4f electrons held in the core, so their levels are left out of the gap.", "check_against_measurements": "This method missed its check: for six elements, differences between mean shifts were 0.32 V off, where 0.25 was allowed and predicting no change gives 0.44. That supports a large change's direction, and not its size. The other quantities are unchecked. No measured shift was compared for Sm.", "limits": "There is no silicon channel, gate metal or fixed charge, and the layer was put at the interface by hand. The potentials have no explicit long-range electrostatics. PET-MAD's energies favour large dipoles more than r²SCAN's do, so it probably exaggerates differences between layers. The slab's free faces can set its gap. The melt's height is fixed by an assumed volume for each oxide, which the added thickness mostly repeats.", "note": "This is one small glass. Its step scatters from glass to glass by 0.6 to 1.2 V, depending on the layer, so only the mean of many is a prediction. A state's shares are as our DFT code divides it among the atoms, and another division would give other shares.", "caution": "Some of these results are doubtful; see the notes after them.", "zero_of_the_shifts": "The blank only adds HfO₂ to HfO₂, which should shift nothing, yet its vacuum step lies 0.26 ± 0.05 V from that of the stack with no layer, for an unknown cause. So the zero of these shifts is unsure by about that much, and those from the blank were mostly more negative than the measured ones.", "threshold_shift_of_all_cells_V": {"mean": -0.351, "standard_error": 0.07, "cells": 128, "mean_from_the_stack_with_no_layer": -0.087}, "r2SCAN": {"vacuum_step_hafnia_less_silica_eV": -1.367, "slab_gap_eV": 4.174, "highest_filled_state_shares": {"O": 0.94, "Si": 0.01, "Hf": 0.03, "Sm": 0.02, "Ta": 0.0}, "lowest_empty_state_shares": {"O": 0.39, "Si": 0.0, "Hf": 0.61, "Sm": 0.0, "Ta": 0.0}, "threshold_shift_V": -0.158, "largest_force_left_eV_per_angstrom": 0.703, "dopants": {"Sm": {"effective_coordination_number": 5.4, "oxygen_bond_angstrom": 2.349, "share_of_its_oxygens_on_Si": 0.4, "share_of_its_oxygens_on_Hf": 0.6}, "Ta": {"effective_coordination_number": 4.46, "oxygen_bond_angstrom": 1.912, "share_of_its_oxygens_on_Si": 0.2, "share_of_its_oxygens_on_Hf": 0.5}}, "Si_O_Si_bridges": 42, "oxygens_on_one_Si": 12, "O_O_bonds": 0}, "structure_from_the_learned_potentials": {"cell_angstrom": [10.5, 10.5, 29.0], "elements": "O Si Si O O O Si O O O O Si O Si Si O Si Si O O O Si Si O O O O O O O O O Si O O O Si Si O O O Si O O O O Si O Si O Si O O O O Si O O Si Si O O Si Si O O Si O Si O O O Hf O O Hf O O Hf O O O Hf Hf Hf O O Hf O O Hf O O Hf O O O Hf O O O O O O Hf Hf O O O O O O O O O O O Hf Hf O O O O O O Hf Hf O O Hf O O Hf Hf Hf O O O O Hf O Hf Hf Hf Sm Ta O O O O O Sm Ta Sm O O O O O O Sm O O Sm O Sm", "tags": "1101111001111010111110111011011110010100000000110000011001111100100100001221221122211221221112221111111221112112122212211121221222112222211112211111111111111111111111", "positions_angstrom": [[1.378, 2.478, 9.397], [1.7, 8.05, 9.223], [0.545, 3.571, 8.63], [2.119, 3.902, 11.693], [0.03, 4.675, 9.678], [7.798, 3.37, 12.339], [5.36, 2.603, 10.533], [4.433, 6.752, 5.043], [5.133, 9.379, 5.539], [1.379, 6.544, 13.359], [4.883, 5.584, 9.268], [10.059, 6.087, 10.289], [9.938, 1.712, 12.259], [8.955, 9.348, 6.68], [3.94, 8.873, 10.969], [5.259, 4.156, 5.099], [0.922, 10.183, 14.505], [10.437, 5.797, 13.355], [0.729, 9.982, 12.894], [5.767, 1.124, 10.088], [2.901, 4.76, 14.732], [8.358, 6.497, 7.933], [0.461, 0.545, 11.706], [5.423, 2.51, 12.196], [3.816, 2.773, 10.114], [4.256, 7.725, 7.48], [8.683, 6.46, 9.509], [9.853, 5.789, 11.846], [6.817, 6.023, 7.857], [4.39, 10.004, 12.094], [0.322, 8.889, 20.067], [3.855, 7.47, 11.682], [5.945, 10.299, 9.211], [9.848, 2.943, 7.656], [9.446, 10.3, 7.894], [1.913, 1.237, 11.461], [4.066, 5.213, 5.477], [2.317, 2.643, 10.739], [5.896, 3.523, 7.509], [5.955, 1.586, 5.584], [10.474, 4.151, 5.366], [6.244, 3.152, 5.963], [1.408, 8.662, 7.717], [2.59, 8.597, 5.476], [10.284, 9.016, 5.754], [8.441, 7.936, 7.254], [6.279, 3.758, 12.988], [8.506, 1.649, 10.133], [6.064, 0.06, 6.197], [7.864, 3.404, 5.777], [1.165, 8.214, 6.184], [2.559, 4.74, 5.03], [1.379, 4.453, 7.533], [7.516, 9.88, 9.384], [10.208, 10.308, 10.427], [1.242, 4.994, 5.981], [0.971, 6.608, 6.012], [2.534, 6.648, 9.072], [8.395, 1.946, 11.782], [8.945, 0.194, 9.432], [5.1, 9.073, 9.821], [6.366, 3.744, 9.897], [9.262, 3.897, 6.441], [3.867, 6.323, 8.27], [2.524, 9.115, 10.128], [5.434, 0.229, 7.697], [4.122, 8.143, 5.882], [0.431, 7.435, 10.026], [6.134, 4.733, 8.571], [9.126, 5.378, 7.083], [7.634, 10.082, 6.04], [3.843, 5.244, 7.076], [3.71, 2.532, 18.649], [5.548, 7.645, 22.154], [5.547, 10.368, 21.96], [0.348, 2.04, 18.306], [9.047, 7.644, 22.152], [7.299, 5.158, 23.915], [0.37, 7.407, 18.484], [7.095, 9.078, 19.541], [9.05, 10.368, 21.961], [0.297, 2.718, 23.965], [9.048, 3.865, 23.542], [8.904, 4.885, 19.967], [1.61, 3.212, 15.184], [3.797, 5.159, 23.915], [9.046, 2.394, 22.152], [3.796, 7.643, 18.314], [3.797, 7.967, 23.967], [7.297, 2.717, 23.971], [9.029, 10.067, 19.763], [8.954, 0.949, 18.172], [7.778, 3.451, 17.164], [9.049, 9.114, 23.544], [0.298, 7.967, 23.967], [0.298, 10.409, 23.918], [9.056, 5.966, 18.315], [2.214, 5.029, 19.928], [4.911, 4.141, 18.056], [0.23, 6.757, 16.535], [9.477, 3.154, 19.286], [5.699, 1.532, 18.382], [0.318, 0.936, 20.158], [0.296, 5.159, 23.915], [2.048, 3.864, 23.542], [7.52, 7.393, 18.371], [3.802, 8.996, 20.039], [3.288, 2.678, 16.489], [7.297, 10.407, 23.918], [3.882, 3.793, 20.249], [7.408, 1.005, 20.287], [9.049, 5.118, 21.958], [3.811, 6.339, 20.288], [2.048, 10.367, 21.96], [5.548, 5.119, 21.959], [5.548, 2.394, 22.155], [4.674, 9.544, 17.761], [5.548, 3.865, 23.542], [7.297, 6.53, 22.442], [2.148, 6.234, 18.368], [7.353, 6.269, 20.287], [0.287, 5.986, 20.235], [2.048, 2.393, 22.153], [5.617, 6.707, 18.506], [3.798, 2.718, 23.968], [3.797, 1.278, 22.443], [5.47, 5.095, 19.799], [7.298, 7.966, 23.969], [2.047, 5.118, 21.959], [2.048, 9.114, 23.543], [7.092, 3.749, 19.844], [3.762, 1.069, 20.197], [0.297, 6.529, 22.441], [5.548, 9.115, 23.544], [0.296, 1.279, 22.442], [2.047, 7.645, 22.151], [3.798, 10.408, 23.919], [2.132, 0.893, 18.128], [1.768, 3.34, 18.966], [2.033, 10.037, 19.779], [9.178, 8.632, 18.222], [7.297, 1.279, 22.444], [3.797, 6.53, 22.441], [5.409, 10.264, 19.64], [3.347, 5.542, 12.369], [7.516, 2.314, 18.571], [7.59, 7.003, 16.416], [4.97, 0.732, 14.688], [10.047, 9.765, 15.203], [3.933, 6.838, 16.421], [2.185, 9.281, 15.078], [4.751, 4.608, 15.935], [5.816, 0.081, 13.2], [8.431, 8.377, 14.963], [5.441, 5.054, 12.55], [6.267, 3.737, 14.6], [7.459, 0.792, 12.47], [1.953, 8.713, 18.09], [0.294, 3.271, 16.656], [9.249, 6.522, 14.221], [9.151, 5.153, 16.109], [0.105, 4.411, 14.269], [1.518, 1.209, 14.854], [2.043, 7.057, 15.415], [6.651, 9.129, 13.919], [3.474, 0.241, 16.197]]}, "structure_after_r2SCAN": {"cell_angstrom": [10.5, 10.5, 29.0], "elements": "O Si Si O O O Si O O O O Si O Si Si O Si Si O O O Si Si O O O O O O O O O Si O O O Si Si O O O Si O O O O Si O Si O Si O O O O Si O O Si Si O O Si Si O O Si O Si O O O Hf O O Hf O O Hf O O O Hf Hf Hf O O Hf O O Hf O O Hf O O O Hf O O O O O O Hf Hf O O O O O O O O O O O Hf Hf O O O O O O Hf Hf O O Hf O O Hf Hf Hf O O O O Hf O Hf Hf Hf Sm Ta O O O O O Sm Ta Sm O O O O O O Sm O O Sm O Sm", "tags": "1101111001111010111110111011011110010100000000110000011001111100100100001221221122211221221112221111111221112112122212211121221222112222211112211111111111111111111111", "positions_angstrom": [[1.438, 2.629, 9.544], [1.716, 8.056, 9.222], [0.545, 3.571, 8.63], [2.054, 3.511, 12.192], [-0.001, 4.729, 9.585], [8.106, 3.506, 12.044], [5.412, 2.693, 10.628], [4.433, 6.752, 5.043], [5.133, 9.379, 5.539], [1.5, 6.597, 12.913], [4.872, 5.573, 9.278], [10.025, 6.126, 10.199], [10.146, 1.773, 12.025], [8.955, 9.348, 6.68], [3.984, 8.9, 11.012], [5.259, 4.156, 5.099], [1.032, 10.308, 14.331], [10.532, 5.946, 13.114], [0.558, 9.9, 12.814], [5.617, 1.2, 10.081], [3.225, 4.889, 14.431], [8.358, 6.497, 7.933], [0.488, 0.43, 11.584], [5.748, 2.637, 12.248], [3.821, 3.047, 10.484], [4.256, 7.725, 7.48], [8.624, 6.508, 9.504], [9.808, 5.733, 11.706], [6.817, 6.023, 7.857], [4.492, 10.001, 12.142], [0.199, 8.876, 19.559], [3.959, 7.477, 11.682], [5.902, 10.364, 9.224], [9.848, 2.943, 7.656], [9.446, 10.3, 7.894], [2.0, 0.974, 11.288], [4.066, 5.213, 5.477], [2.3, 2.532, 10.952], [5.896, 3.523, 7.509], [5.955, 1.586, 5.584], [10.474, 4.151, 5.366], [6.244, 3.152, 5.963], [1.408, 8.662, 7.717], [2.59, 8.597, 5.476], [10.284, 9.016, 5.754], [8.441, 7.936, 7.254], [6.695, 3.971, 12.808], [8.636, 1.744, 9.925], [6.064, 0.06, 6.197], [7.864, 3.404, 5.777], [1.165, 8.214, 6.184], [2.559, 4.74, 5.03], [1.379, 4.453, 7.533], [7.472, 9.985, 9.408], [10.157, 10.224, 10.363], [1.242, 4.994, 5.981], [0.971, 6.608, 6.012], [2.549, 6.637, 9.104], [8.612, 2.046, 11.562], [8.936, 0.209, 9.383], [5.08, 9.127, 9.817], [6.404, 3.77, 9.889], [9.262, 3.897, 6.441], [3.867, 6.323, 8.27], [2.543, 9.078, 10.167], [5.434, 0.229, 7.697], [4.122, 8.143, 5.882], [0.403, 7.46, 9.948], [6.134, 4.733, 8.571], [9.126, 5.378, 7.083], [7.634, 10.082, 6.04], [3.843, 5.244, 7.076], [3.658, 2.535, 18.149], [5.511, 7.611, 21.676], [5.51, 10.334, 21.482], [0.332, 1.99, 17.724], [9.011, 7.61, 21.674], [7.263, 5.124, 23.437], [0.327, 7.417, 18.028], [7.075, 9.015, 19.17], [9.013, 10.334, 21.483], [0.26, 2.684, 23.487], [9.011, 3.831, 23.064], [8.898, 4.823, 19.482], [1.854, 3.258, 14.675], [3.76, 5.125, 23.438], [9.009, 2.36, 21.674], [3.783, 7.686, 17.987], [3.76, 7.933, 23.489], [7.26, 2.683, 23.493], [8.971, 10.047, 19.281], [8.868, 0.908, 17.705], [7.642, 3.391, 16.736], [9.012, 9.08, 23.066], [0.261, 7.932, 23.489], [0.262, 10.375, 23.44], [9.044, 5.937, 17.853], [2.152, 5.014, 19.414], [4.913, 4.118, 17.582], [0.126, 7.093, 16.099], [9.449, 3.122, 18.729], [5.639, 1.487, 17.93], [0.272, 0.909, 19.683], [0.26, 5.125, 23.438], [2.011, 3.83, 23.064], [7.456, 7.316, 17.992], [3.774, 9.004, 19.659], [3.273, 2.613, 16.083], [7.261, 10.373, 23.44], [3.821, 3.789, 19.763], [7.353, 0.97, 19.835], [9.012, 5.084, 21.48], [3.749, 6.324, 19.804], [2.012, 10.333, 21.483], [5.511, 5.085, 21.481], [5.511, 2.36, 21.677], [4.779, 9.484, 17.436], [5.511, 3.831, 23.064], [7.26, 6.496, 21.964], [2.1, 6.194, 17.795], [7.331, 6.213, 19.818], [0.266, 5.961, 19.767], [2.011, 2.359, 21.675], [5.566, 6.588, 18.04], [3.761, 2.684, 23.49], [3.76, 1.244, 21.966], [5.428, 5.014, 19.342], [7.261, 7.932, 23.491], [2.01, 5.084, 21.481], [2.011, 9.08, 23.065], [7.076, 3.707, 19.409], [3.723, 1.065, 19.746], [0.26, 6.495, 21.963], [5.512, 9.081, 23.066], [0.259, 1.244, 21.964], [2.01, 7.611, 21.673], [3.761, 10.374, 23.441], [2.122, 0.857, 17.694], [1.703, 3.316, 18.486], [1.986, 10.063, 19.336], [9.042, 8.62, 17.653], [7.26, 1.245, 21.966], [3.76, 6.496, 21.963], [5.397, 10.265, 19.24], [3.523, 5.408, 12.077], [7.458, 2.259, 18.13], [7.374, 6.806, 16.039], [5.422, 0.904, 14.546], [10.26, 10.214, 15.299], [4.074, 7.144, 16.024], [2.263, 9.314, 14.764], [5.24, 5.248, 15.63], [6.085, 0.17, 13.027], [8.78, 8.51, 15.086], [5.703, 5.164, 12.415], [7.05, 4.224, 14.365], [7.693, 0.889, 12.231], [1.962, 8.689, 17.749], [0.366, 3.091, 16.082], [9.372, 6.742, 13.918], [8.956, 4.965, 15.556], [0.271, 4.628, 14.072], [1.777, 1.264, 14.334], [2.104, 7.052, 15.072], [6.984, 9.31, 13.812], [3.675, 0.276, 15.806]]}, "notes_on_the_results": {"known_limit": "Where our DFT code holds a lanthanide's 4f shell in the core, it uses pslibrary's PAW files with an added f projector. That projector was set by agreement with VASP, so a repeat in VASP isn't wholly independent. "}, "run_times": ["melt and quench of 2 cells with the learned potential PET-MAD, 64 runs (166 atoms): 3,091 to 5,809 s each on 4 vCPUs (AMD EPYC, Intel Xeon).", "r²SCAN relaxation in our DFT code, 128 runs (166 atoms): 147 to 1,119 s each on 16 vCPUs (AMD EPYC, Intel Xeon).", "HSE06 single point in our DFT code, 4 runs (166 atoms): 480 to 665 s each on 16 vCPUs (AMD EPYC)."]}